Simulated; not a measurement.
{"formula": "Ca8BiSb5", "space_group": "I-4", "property": "relaxed structure and formation energy", "method": {"name": "r²SCAN+rVV10", "program": "our DFT code"}, "notes": ["A learned potential took the relaxation's first steps, and DFT finished it. No distortion of lower symmetry was looked for, except any that an order of spins or orbitals brings, so the crystal may be unstable against one.", "The values with spin–orbit coupling rest on a further run, with no atom moved. All the others leave it out. In our tests on six compounds, our DFT code and VASP differed by 0.01 eV per atom on average in the coupling's effect on the formation energy.", "The hull is built from a list of measured and predicted phases of these elements, in the same method. Most of those were relaxed by a learned potential and then loosely by DFT, which in a few left the potential's cell as it was.", "Without spin–orbit coupling, which lowers free atoms of Tl, Pb, Bi and Po, the cohesive energy is too high.", "The states at the Fermi level are averaged over about 0.1 eV.", "A label such as Ca1 counts that element's sites, in the structure's order.", "The formation energy is relative to fcc Ca, rhombohedral Bi and rhombohedral Sb.", "Our list of phases has no other structure of this formula, so none was compared."], "caution": "Some of these results are doubtful; see the notes after them.", "structure": {"cell": {"a": 9.467, "c": 9.431}, "sites": [["Ca", "8g", 0.0745, 0.1783, 0.3048], ["Ca", "8g", 0.0752, 0.3284, 0.9499], ["Bi", "2a", 0, 0, 0], ["Sb", "2c", 0, 0.5, 0.25], ["Sb", "8g", 0.127, 0.2506, 0.6276]], "relaxed_in": "r²SCAN+rVV10", "before_relaxation": {"source": "a calculated one from the Alexandria database", "space_group": "I-4", "cell": {"a": 9.549, "c": 9.512}, "sites": [["Ca", "8g", 0.0742, 0.1789, 0.3058], ["Ca", "8g", 0.075, 0.3287, 0.9499], ["Bi", "2a", 0, 0, 0], ["Sb", "2c", 0, 0.5, 0.25], ["Sb", "8g", 0.127, 0.2507, 0.6281]]}}, "values": {"formation_energy_eV_per_atom": -1.16, "energy_above_hull_meV_per_atom": 22, "cohesive_energy_eV_per_atom": 3.61, "band_gap_eV": 0.0, "states_at_fermi_level_per_eV_per_atom": 0.69, "unenhanced_sommerfeld_coefficient_mJ_per_K2_per_mol_of_atoms": 1.63, "density_g_per_cm3": 4.47, "volume_Å3_per_atom": 30.19, "magnetic_order": "none", "formation_energy_with_spin_orbit_eV_per_atom": -1.17, "band_gap_with_spin_orbit_eV": 0.0, "states_at_fermi_level_with_spin_orbit_per_eV_per_atom": 0.49, "dimensions_of_bonding": 3, "is_polar": false, "nearest_neighbours_Å": {"Ca–Sb": 3.16, "Ca–Bi": 3.22}, "neighbours": {"Ca1": "5 Sb at 3.16 to 3.40 Å, 1 Bi at 3.41 Å and 3 Ca (1 at 3.59, 1 at 3.64 and 1 at 3.66 Å)", "Ca2": "5 Sb at 3.17 to 3.36 Å, 1 Bi at 3.22 Å and 3 Ca (1 at 3.55, 1 at 3.59 and 1 at 3.64 Å)", "Bi": "8 Ca (4 at 3.22 and 4 at 3.41 Å)", "Sb1": "8 Ca (4 at 3.17 and 4 at 3.34 Å)", "Sb2": "8 Ca at 3.16 to 3.40 Å"}, "lowest_mixture_of_other_formulas": [{"formula": "Ca4Sb3", "space_group": "Pbam", "share_of_atoms": 0.719, "formation_energy_eV_per_atom": -1.21, "structure_is_by_analogy": true}, {"formula": "Ca5Bi4", "space_group": "Cmce", "share_of_atoms": 0.161, "formation_energy_eV_per_atom": -1.022, "structure_is_from": "our own calculations"}, {"formula": "Ca16Sb11", "space_group": "P-42_1m", "share_of_atoms": 0.12, "formation_energy_eV_per_atom": -1.224, "structure_is_from": "Alexandria"}], "energy_above_that_mixture_meV_per_atom": 22}, "notes_on_the_results": {"notes": ["The relaxed crystal is itself among the listed phases, one from Alexandria.", "No moments survive from a start with parallel spins.", "Its Fermi level lies about 0.7 eV below a gap of about 1.3 eV, with 2 holes between them for every 14 atoms.", "Spin–orbit coupling's change in the states at the Fermi level is so large that it may come from a sharp peak in the density of states, and is then unreliable."], "on_the_method": {"known_error": "On compounds with a large volume per atom in our tests, it missed measured formation enthalpies by 0.06 eV per atom and volumes by 1.7% on average. Its competing phases and elements may have used any of our builds. Put on one zero, their energies agreed within 0.13 meV per atom in nine of ten, but about one magnetic run in fifty ended in another state."}}, "run_times": {"relaxation_and_ground_state": ["The learned potential PET-MAD, first guess at the structure, which DFT may not use (14 atoms): 10 s on 4 vCPUs (AMD EPYC).", "Our DFT code, r²SCAN+rVV10 single point, 2 runs (14 atoms): 18 s (72 k-points, light settings) and 24 s (3×3×3 k-mesh, spin-polarised) on 4 vCPUs (AMD EPYC).", "Our DFT code, r²SCAN+rVV10 single point, 2 runs (14 atoms): 11 s (72 k-points, spin-polarised, light settings) and 17 s (6×6×6 k-mesh) on 16 vCPUs (AMD EPYC).", "Our DFT code, r²SCAN+rVV10 relaxation (14 atoms, 96 k-points, 4 steps): 15 s on 16 vCPUs (AMD EPYC).", "Our DFT code, r²SCAN+rVV10 single point with band energies (14 atoms, 108 k-points, bands at 89 k-points): 29 s on 16 vCPUs (AMD EPYC).", "Our DFT code, r²SCAN+rVV10 single point with density of states (14 atoms, 45 k-points, 360-point k-mesh for the density of states): 19 s on 16 vCPUs (AMD EPYC).", "Our DFT code, r²SCAN+rVV10+SOC single point with density of states (14 atoms, 45 k-points, 360-point k-mesh for the density of states): 66 s on 16 vCPUs (AMD EPYC).", "Together these used 45 vCPU-minutes."]}}